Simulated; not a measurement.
{"formula": "NaZnSbSe3", "space_group": "P2_1/m", "property": "electric field gradients and quadrupole couplings", "method": {"name": "r²SCAN+rVV10", "program": "dft", "known_error": "In our tests on 74 crystals, 83 quadrupole couplings of various elements lay typically 10% from the measured ones, and within 25% four times in five, though small ones can be far off."}, "notes": ["The gradients are for atoms at rest. Vzz is the tensor's principal value of largest size. A coupling is the size of eQVzz/h, for the isotope's tabulated quadrupole moment Q (Stone, IAEA, INDC(NDS)-0833, 2021). A site's number counts its element's sites in the structure's order.", "Spin–orbit coupling is left out, which can move the gradients at and beside Sb. In our tests it moved some heavy elements' by next to nothing, and Bi's in Bi₂Se₃ by over half.", "The remaining notes are on the crystal's structure and ground state.", "The gap in r²SCAN+rVV10 is typically 20 to 30% too narrow, by our tests."], "structure": {"cell": {"a": 8.651, "b": 4.006, "c": 9.23, "beta": 96.8}, "sites": [["Na", "2e", 0.1613, 0.25, 0.214], ["Zn", "2e", 0.0908, 0.25, 0.5943], ["Sb", "2e", 0.6492, 0.25, 0.147], ["Se", "2e", 0.1236, 0.25, 0.8632], ["Se", "2e", 0.6034, 0.25, 0.8644], ["Se", "2e", 0.8009, 0.25, 0.5145]], "relaxed_in": "r²SCAN+rVV10", "starting_structure": "a calculated one from the Alexandria database"}, "values": {"sites": {"Na": {"Vzz_1e21_V_per_m2": 0.22, "asymmetry": 0.73, "isotope": "23Na", "quadrupole_coupling_size_MHz": 0.563, "highest_NQR_line_MHz": 0.306}, "Zn": {"Vzz_1e21_V_per_m2": 0.95, "asymmetry": 0.36, "isotope": "67Zn", "quadrupole_coupling_size_MHz": 2.81, "highest_NQR_line_MHz": 0.824}, "Sb": {"Vzz_1e21_V_per_m2": -17.4, "asymmetry": 0.14, "Vzz_axis": "along c (towards a neighbouring Se)", "isotope": "121Sb", "quadrupole_coupling_size_MHz": 228, "highest_NQR_line_MHz": 68.1}, "Se1": {"Vzz_1e21_V_per_m2": -7.58, "asymmetry": 0.13}, "Se2": {"Vzz_1e21_V_per_m2": 19.9, "asymmetry": 0.33}, "Se3": {"Vzz_1e21_V_per_m2": -6.33, "asymmetry": 0.79}}}, "ground_state": {"method": "r²SCAN+rVV10", "program": "dft", "energy_above_hull_meV_per_atom": 76, "magnetic_order": "none"}, "notes_on_the_results": {"notes": ["By Löwdin's projections, Sb's p orbital along the axis of Vzz holds 0.87 electrons, and the two across it 0.78 each on average. These counts move charge from anions to cations, so they compare only between sites with like neighbours, and to about 0.03 electron. In our tests an imbalance of under 0.2 electron followed the gradient poorly."]}, "run_times": {"this_property": ["r²SCAN+rVV10 single point with electric field gradients (12 atoms, 120 k-points): 16 s on 16 vCPUs (Intel Xeon).", "r²SCAN+rVV10 single point (12 atoms, 120 k-points): 35 s on 16 vCPUs (Intel Xeon).", "Together these used 14 vCPU-minutes."]}}